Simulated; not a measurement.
{"formula": "BaAu2Br8", "space_group": "I422", "property": "refractive index and optical absorption", "method": {"name": "r²SCAN+rVV10 by independent particles, moved to HSE06's gap, without excitons, local fields, phonons or spin–orbit coupling", "program": "dft", "known_error": "In our tests on 54 crystals with direct gaps over 1.2 eV, it missed the refractive index measured below the gap by 3% on average, while Abbe numbers were about a quarter too high, and absorption near the edge was often only half the measured."}, "notes": ["If p, d or f levels of Au form a band edge, spin–orbit coupling mixes them, which can brighten a weak or forbidden transition, though not one that parity forbids, and can shrink the spread between polarisations.", "The onsets share the error of HSE06's gap. In our one test on a compound with trivalent Cu, Ag or Au, the mixed-valent AgO, HSE06's gap was a few tenths of an eV narrower than the measured one, though it often overstates other metals' gaps between d levels.", "Coordinates of k are in the reciprocal axes of the conventional cell."], "caution": "The crystal's structure or ground state is in some doubt; see the notes after the results.", "structure": {"cell": {"a": 7.421, "c": 13.146}, "sites": [["Ba", "2a", 0, 0, 0], ["Au", "4d", 0, 0.5, 0.25], ["Br", "16k", 0.1549, 0.3185, 0.6208]], "relaxed_in": "r²SCAN+rVV10", "starting_structure": "a calculated one from the Alexandria database"}, "values": {"refractive_index_at_long_wavelengths": 2.25, "electronic_permittivity": 5.07, "refractive_index_at_589_nm": 2.79, "refractive_index_at_589_nm_by_polarisation": {"across c": 2.54, "along c": 3.24}, "birefringence_at_long_wavelengths": 0.279, "birefringence_at_589_nm": 0.693, "abbe_number": null, "onset_of_direct_absorption_at_1_per_μm_eV": 1.96, "onset_above_band_gap_eV": 0.26, "onset_of_direct_absorption_at_10_per_μm_eV": 2.29, "direct_absorption_at_589_nm_per_μm": 5.3, "efficiency_of_an_ideal_solar_cell_0.5_μm_thick_by_direct_absorption_percent": 20.3}, "ground_state": {"method": "r²SCAN+rVV10", "program": "dft", "energy_above_hull_meV_per_atom": 25, "magnetic_order": "none"}, "notes_on_the_results": {"notes": ["Every transition is moved up by 0.73 eV, which makes the least direct gap 1.77 eV, as in HSE06. The band gap in HSE06 is 1.69 eV, and without phonons nothing is absorbed between the two.", "The transition across r²SCAN+rVV10's least direct gap, at the zone-boundary point k = (0.5, 0.5, 0), is forbidden or nearly so: its Kane energy 2|p|²/m is under 0.01 eV. The first transition at that point whose mean Kane energy is 1 eV or more lies 2.06 eV higher.", "Some polarisation reaches 1 per μm at 1.94 eV, and at 2.07 eV all of them do, a spread of 0.12 eV. By axis, it is first reached at 1.94 eV across c and 2.07 eV along c.", "Up to 9 eV, the mean ε₂, smoothed by 0.1 eV, has peaks of 4.9 at 2.9 eV, 5.4 at 4.4 eV and 5.6 at 8.0 eV.", "Light of 589 nm lies above the direct gap, so the index there is the real part of a complex one, which we haven't tested and which can change fast with the wavelength. The mean index doesn't rise from 656 nm to 486, where it is 2.61 and 2.58, so it has no Abbe number.", "Sunlight (AM1.5G) offers 22.7 mA/cm² above the band gap of 1.69 eV, of which a film 500 nm thick on a mirror, with no reflection at its front, absorbs 16.0 by direct transitions. With only the radiative loss of a perfect absorber with that gap, a film's efficiency would be 20.3%.", "Spin–orbit coupling, which is left out, narrows the band gap by 0.09 eV, but hardly changes the least direct one.", "In hindsight, the test on AgO probably shows no error of HSE06's.", "The remaining notes are on the crystal's structure and ground state.", "In our tests on compounds of Rh, Ir, Pd, Pt or Au with oxygen or a halogen, so narrow a gap in r²SCAN+rVV10 was typically 45 to 65% narrower than HSE06's, which may itself be too wide."]}, "run_times": {"this_property": ["HSE06 single point with band energies (11 atoms, 75 k-points, bands at 6 k-points): 47 s on 16 vCPUs (Intel Xeon).", "r²SCAN+rVV10 single point with independent-particle optics (11 atoms, 5×5×5 k-mesh, 120 bands, k·p interpolation between the k-points): 72 s on 4 vCPUs (Intel Xeon).", "r²SCAN+rVV10 single point with independent-particle optics (11 atoms, 5×5×5 k-mesh, 1 k-point for the optics, 24 empty bands): 45 s on 4 vCPUs (Intel Xeon).", "Together these used 20 vCPU-minutes."]}}